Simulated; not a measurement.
{"formula": "Ba3Ga8Sn3", "space_group": "C2/m", "property": "Mössbauer parameters", "of": {"nucleus": "119Sn"}, "method": {"name": "r²SCAN", "program": "dft", "known_error": "In our tests its isomer shifts missed 27 measured ones by 0.12 mm/s on average, and its splittings were typically a quarter off, and too large for tin(II)."}, "notes": ["The parameters are for atoms at rest. Velocities are for the γ ray of 23.87 keV. The splitting has the sign of eQVzz, for the excited level's tabulated quadrupole moment Q of −132 mb (Stone, IAEA, INDC(NDS)-0833, 2021). A site's number counts its element's sites in the structure's order.", "The isomer shift is against CaSnO₃ or SnO₂, from the density at the nucleus by a straight line that is fitted to the measured shifts of 27 sites. How well it ranks similar crystals hasn't been tested.", "Spin–orbit coupling is left out, which can move the gradients at and beside Sn. In our tests it moved some heavy elements' by next to nothing, and Bi's in Bi₂Se₃ by over half.", "The remaining notes are on the crystal's structure and ground state.", "r²SCAN puts grey tin, the reference for Sn, about 0.1 eV per atom too far below white tin, the metal (against the real difference in Mehl et al., arXiv:2010.07168). So a metal's formation energy can be about 0.1 eV too high for each Sn atom, as our fit to measured intermetallics also finds, with a wide scatter. That changes its energy above the hull only where elemental Sn is a competing phase."], "structure": {"cell": {"a": 17.761, "b": 4.746, "c": 10.488, "beta": 126.43}, "sites": [["Ba", "2a", 0, 0, 0], ["Ba", "4i", 0.3174, 0, 0.3165], ["Ga", "4i", 0.1488, 0, 0.8713], ["Ga", "4i", 0.1509, 0, 0.4161], ["Ga", "4i", 0.3287, 0, 0.6859], ["Ga", "4i", 0.4884, 0, 0.7034], ["Sn", "2c", 0, 0, 0.5], ["Sn", "4i", 0.3437, 0, 0.9773]], "relaxed_in": "r²SCAN", "starting_structure": "a calculated one from the Alexandria database"}, "values": {"sites": {"Sn1": {"isomer_shift_mm_per_s": 2.64, "quadrupole_splitting_mm_per_s": -1.19, "Vzz_1e21_V_per_m2": 14.3, "asymmetry": 0.14, "Vzz_axis": "along c"}, "Sn2": {"isomer_shift_mm_per_s": 2.04, "quadrupole_splitting_mm_per_s": -0.59, "Vzz_1e21_V_per_m2": 7.0, "asymmetry": 0.28, "Vzz_axis": "at 60° to its shortest bond (to Ga)"}}, "mean_isomer_shift_mm_per_s": 2.24}, "ground_state": {"method": "r²SCAN", "program": "dft", "energy_above_hull_meV_per_atom": 121, "magnetic_order": "none"}, "notes_on_the_results": {"notes": ["By Löwdin's projections, Sn1's valence shell holds 1.46 s and 2.27 p electrons, of which the p orbital along the axis of Vzz holds 0.65 electrons, and the two across it 0.81 each on average; Sn2's valence shell holds 1.25 s and 2.63 p electrons, of which the p orbital along the axis of Vzz holds 0.83 electrons, and the two across it 0.90 each on average. These counts move charge from anions to cations, so they compare only between sites with like neighbours, and to about 0.03 electron. In our tests an imbalance of under 0.2 electron followed the gradient poorly. In a few test crystals an s electron was worth about +3.6 mm/s of shift, and a p electron −0.4."]}, "run_times": {"this_property": ["r²SCAN single point with electric field gradients, 2 runs (14 atoms): 21 s (288 k-points) and 46 s (648 k-points) on 16 vCPUs (Intel Xeon).", "r²SCAN single point (14 atoms, 288 k-points): 18 s on 16 vCPUs (AMD EPYC).", "Together these used 23 vCPU-minutes."]}}